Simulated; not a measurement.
{"formula": "Sn3GeSe4", "space_group": "P2/c", "property": "relaxed structure and formation energy", "method": {"name": "r²SCAN+rVV10", "program": "dft"}, "notes": ["A learned potential took the relaxation's first steps, and DFT finished it. No distortion of lower symmetry was looked for, except any that an order of spins or orbitals brings, so the crystal may be unstable against one.", "The values with spin–orbit coupling rest on a further run, with no atom moved. All the others leave it out.", "The hull is built from a list of measured and predicted phases of these elements, in the same method. Most of those were relaxed by a learned potential and then loosely by DFT, which in a few left the potential's cell as it was.", "A label such as Sn1 counts that element's sites, in the structure's order.", "The formation energy is relative to grey Sn, diamond Ge and trigonal Se."], "caution": "Some of these results are doubtful; see the notes after them.", "values": {"formation_energy_eV_per_atom": -0.36, "energy_above_hull_meV_per_atom": 59, "cohesive_energy_eV_per_atom": 3.52, "band_gap_eV": 0.0, "states_at_fermi_level_per_eV_per_atom": 0.006, "unenhanced_sommerfeld_coefficient_mJ_per_K2_per_mol_of_atoms": 0.014, "density_g_per_cm3": 5.91, "volume_Å3_per_atom": 26.14, "magnetic_order": "none", "formation_energy_with_spin_orbit_eV_per_atom": -0.352, "band_gap_with_spin_orbit_eV": 0.0, "states_at_fermi_level_with_spin_orbit_per_eV_per_atom": 0.005, "dimensions_of_bonding": 3, "is_polar": false, "nearest_neighbours_Å": {"Ge–Se": 2.64, "Sn–Se": 2.82}, "neighbours": {"Sn1": "6 Se (2 at 2.95, 2 at 3.00 and 2 at 3.02 Å) [SnSe₆ octahedron, angles 87 to 97°]", "Sn2": "6 Se (2 at 2.82, 2 at 2.96 and 2 at 3.26 Å)", "Sn3": "6 Se (2 at 2.89, 2 at 2.96 and 2 at 3.07 Å) [SnSe₆ octahedron, angles 80 to 94°]", "Ge": "6 Se (2 at 2.64, 2 at 2.90 and 2 at 3.19 Å)", "Se1": "4 Sn at 2.82 to 3.02 Å and 2 Ge at 2.90 and 3.19 Å", "Se2": "1 Ge at 2.64 Å and 5 Sn at 2.95 to 3.26 Å"}, "lowest_mixture_of_other_formulas": [{"formula": "SnSe", "space_group": "Pnma", "share_of_atoms": 0.75, "formation_energy_eV_per_atom": -0.478, "structure_is_from": "the Materials Project"}, {"formula": "GeSe", "space_group": "R-3m", "share_of_atoms": 0.25, "formation_energy_eV_per_atom": -0.242, "structure_is_from": "Alexandria"}], "energy_above_that_mixture_meV_per_atom": 59}, "structure": {"cell": {"a": 7.235, "b": 8.455, "c": 7.254, "beta": 109.52}, "sites": [["Sn", "2e", 0, 0.1268, 0.25], ["Sn", "2e", 0, 0.6426, 0.25], ["Sn", "2f", 0.5, 0.3636, 0.25], ["Ge", "2f", 0.5, 0.8483, 0.25], ["Se", "4g", 0.2521, 0.1301, 0.9918], ["Se", "4g", 0.2641, 0.3582, 0.5134]], "relaxed_in": "r²SCAN+rVV10", "before_relaxation": {"source": "a calculated one from the Alexandria database", "space_group": "P2/c", "cell": {"a": 7.302, "b": 8.478, "c": 7.32, "beta": 109.44}, "sites": [["Sn", "2e", 0, 0.1248, 0.25], ["Sn", "2e", 0, 0.6399, 0.25], ["Sn", "2f", 0.5, 0.3682, 0.25], ["Ge", "2f", 0.5, 0.8552, 0.25], ["Se", "4g", 0.2562, 0.1242, 0.9938], ["Se", "4g", 0.2612, 0.3635, 0.5118]]}}, "notes_on_the_results": {"notes": ["The states at the Fermi level are averaged over about 0.1 eV. The mesh of k-points doesn't resolve so few, so they and the Sommerfeld coefficient are only rough.", "Through its 6 Se, Sn1 shares edges with 8 Sn and 4 Ge, and corners with 4 Sn (Sn–Se–Sn 172 to 176°) and 2 Ge. Through its 6 Se, Sn2 shares edges with 10 Sn and 2 Ge, and corners with 2 Sn (Sn–Se–Sn 175°) and 4 Ge. Through its 6 Se, Sn3 shares edges with 8 Sn and 4 Ge, and corners with 6 Sn (Sn–Se–Sn 172 to 176°). Through its 6 Se, Ge shares edges with 10 Sn and 2 Ge, and corners with 6 Sn.", "Another structure of this formula, one from OQMD in space group Pm, lies 45 meV per atom below the crystal. That structure has a formation energy of −0.405 eV per atom and 26.4 Å³ per atom, and is listed with 8 atoms in its primitive cell. On its own mesh of k-points, that structure's gap is 0.9 eV in r²SCAN+rVV10 (a full calculation, which looks between those k-points, may find it up to 1 eV narrower, or closed).", "The GeSe in the mixture lies 29 meV per atom below a measured form, which is in space group Pnma (COD 1528768).", "No moments survive from a start with parallel spins.", "It has no gap, as the valence and conduction bands overlap, by at least 0.04 eV.", "With spin–orbit coupling any gap is at most 0.02 eV.", "Its bands, in r²SCAN+rVV10, touch or overlap only slightly, and that functional can close a real gap."], "on_the_method": {"known_error": "On compounds with a large volume per atom in our tests, it missed measured formation enthalpies by 0.06 eV per atom and volumes by 1.7% on average. Its competing phases and elements may have used any of our builds. Put on one zero, their energies agreed within 0.13 meV per atom in nine of ten, but about one magnetic run in fifty ended in another state."}}, "run_times": {"relaxation_and_ground_state": ["The learned potential PET-MAD, first guess at the structure, which DFT may not use (16 atoms): 14 s on 4 vCPUs (AMD EPYC).", "r²SCAN+rVV10 single point, 3 runs (16 atoms): from 7 s (24 k-points, spin-polarised) to 22 s (72 k-points, spin-polarised, light settings) on 16 vCPUs, summing to 36 s.", "r²SCAN+rVV10 relaxation, 2 runs (16 atoms): 28 s (90 k-points, 9 steps) and 28 s (210 k-points, 5 steps) on 16 vCPUs (AMD EPYC).", "r²SCAN+rVV10 single point with band energies, 3 runs (16 atoms, 120 k-points): from 10 s (bands at 10 k-points) to 30 s (bands at 174 k-points) on 16 vCPUs, summing to 67 s.", "r²SCAN+rVV10 single point with density of states (16 atoms, 48 k-points, 384-point k-mesh for the density of states): 15 s on 16 vCPUs (AMD EPYC).", "r²SCAN+rVV10+SOC single point with density of states (16 atoms, 48 k-points, 384-point k-mesh for the density of states): 7.6 min on 16 vCPUs (AMD EPYC).", "r²SCAN+rVV10+SOC single point with band energies (16 atoms, 48 k-points, bands at 13 k-points): 21 s on 16 vCPUs (AMD EPYC).", "Together these used 2.9 vCPU-hours."]}}